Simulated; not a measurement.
{"layers_of": "C2H4", "formula": "C2H4", "series": "Only the coverage changes.", "face": "Ir(111)", "about": "Part of a network of reactions for the thermal atomic layer deposition of Ir on itself. The slab was cut from the crystal at rev-vdW-DF2's lattice (a = 3.859 Å), and is 11.1 Å thick, with its lowest 67% of atoms held. In rev-vdW-DF2's tests of this slab with Cl, CO and an adatom, a finer k-mesh than the energies' moved an energy of adsorption by up to 0.02 eV (1.0%), a wider cell (where the site was the same) by 0.05 eV (2.3%), and more held layers by 0.06 eV (2.9%), where the percentages are of those energies' mean size.", "method": "Plane-wave PAW DFT in our DFT code. rev-vdW-DF2 made the structures and vibrations, from starts that learned potentials proposed, and r²SCAN+rVV10, optB88-vdW and RPBE are single points on those structures. optB88-vdW is close kin to rev-vdW-DF2, so their agreement shows little. RPBE has no dispersion, so it binds large fragments too weakly, to the slab and to each other. A star marks what is adsorbed. Energies are electronic, with no zero-point energy unless they say so. PET-MAD ran with D3 dispersion. The slab is Ir96, with its lowest 64 atoms held, in a cell of 1.03 nm² by 27.5 Å, with a dipole correction. Its k-mesh is 2×2 shifted for structures and 3×3 shifted for energies, which are extrapolated from a Gaussian smearing of 0.2 eV. Each energy had a search for lower electronic states. rev-vdW-DF2's also tested for a magnet, and the other methods have spin only where it found one. Each layer is the lowest that was found with every copy whole and touching the slab, and with no atom of the slab over about 1.8 Å from its site. It has to repeat with the cell, so an order that doesn't fit is missed. Copies may not come within bonding distance, of about 1.25 single bonds, except by metal, Si or B atoms, or as bare P. Nothing here tests a layer against breaking up, or against a compound of the film.", "known_errors": ["Against 9 binding energies of H, O and small molecules on Ru, Rh and Ir, derived from measurements, the mean absolute error was 0.33 eV (29% of the mean size) in rev-vdW-DF2, 0.49 (43%) in r²SCAN+rVV10, 0.33 (29%) in optB88-vdW and 0.29 (25%) in RPBE. In rev-vdW-DF2, all of them were too strong. RPBE's error is mostly that of NH₃ and two alkanes, which it binds too weakly or not at all. In rev-vdW-DF2, 7 differences between them of over 0.2 eV (0.61 on average) were 25% off, and 100% had the right sign. So rev-vdW-DF2 missed our pass mark (0.2 eV and 25%, with differences under 50% off and 85% right in sign). Trends between faces are barely tested. No measured case had a halogen, a precursor or a large ligand, or was on Mo or a compound.", "Against the 7 densest layers seen in vacuum on Ru and Rh, the mean absolute error was 0.10 of a layer (17% of the mean size) in rev-vdW-DF2, 0.14 (23%) in r²SCAN+rVV10, 0.10 (17%) in optB88-vdW and 0.08 (14%) in RPBE. Ours end where one more molecule binds by under 30 kT, partly at assumed temperatures, and Cl's and Br's were 56% and 31% too dense in rev-vdW-DF2, though slow sticking may limit the measured ones. Against 2 measured falls of binding with coverage on Ru, the mean absolute error was 0.18 eV (41% of the mean size) in rev-vdW-DF2, 0.15 (34%) in r²SCAN+rVV10, 0.18 (40%) in optB88-vdW and 0.07 (16%) in RPBE. So rev-vdW-DF2 met our pass mark (20% in the layers, and 0.2 eV and 50% in the falls). No measured case was of a large ligand, or on Mo or a compound.", "For 42 random fragments and faces, a search twice as long from another seed differed by 0.010 eV a copy on average over 216 counts (4% of their mean change with coverage), and 0.24 at worst, where no atom of the slab had moved by over 0.8 Å. Where one had, it was 0.037 eV a copy on average over 69 counts (11% of their mean change with coverage), and 0.23 at worst.", "In 54 random cases with no spin in the narrower cells, VASP's r²SCAN+rVV10 gave the changes in a copy's mean energy with coverage within 0.011 eV of this program's on average (2.4% of their mean size), and 0.05 eV at worst."], "search": "At each count the learned potential PET-MAD began 64 to 96 relaxations, of ordered and random arrangements and of changes to the lowest. Another learned potential also ranked the lowest, with short anneals. DFT relaxed up to 4 of each count, and a lower one may exist.", "reaction": "C2H4(g) → C2H4*", "how_to_read": "A further copy's energy is the mean for those added since the row before. Structures have z from the clean slab's highest atom, and leave out H. Distances between copies leave out H.", "clean_face_in_rev-vdW-DF2": {"sides_Å": [[10.91, 0.0], [-5.46, 9.45]], "repeats_of_its_smallest_cell": 16, "work_function_eV": 5.75, "highest_atoms_Å": "Ir 0.00 0.00 -2.18; Ir -1.36 2.36 -2.18; Ir -2.72 4.72 -2.18; Ir -4.09 7.09 -2.18; Ir 2.73 0.00 -2.18; Ir 1.37 2.36 -2.18; Ir 0.00 4.72 -2.18; Ir -1.36 7.09 -2.18; Ir 5.46 0.00 -2.18; Ir 4.10 2.36 -2.18; Ir 2.73 4.72 -2.18; Ir 1.37 7.09 -2.18; Ir 8.19 0.00 -2.18; Ir 6.83 2.36 -2.18; Ir 5.46 4.72 -2.18; Ir 4.10 7.09 -2.18; Ir 0.01 1.57 0.00; Ir -1.35 3.93 0.00; Ir -2.72 6.29 0.00; Ir -4.08 8.66 0.00; Ir 2.74 1.57 0.00; Ir 1.38 3.93 0.00; Ir 0.01 6.29 0.00; Ir -1.35 8.66 0.00; Ir 5.47 1.57 0.00; Ir 4.11 3.93 0.00; Ir 2.74 6.29 0.00; Ir 1.38 8.66 0.00; Ir 8.20 1.57 0.00; Ir 6.83 3.93 0.00; Ir 5.47 6.29 0.00; Ir 4.11 8.66 0.00"}, "layers": [{"copies": 1, "per_nm²": 1.0, "each_further_copy_eV": {"rev-vdW-DF2": -1.39, "r²SCAN+rVV10": -1.6, "optB88-vdW": -1.35, "RPBE": -0.61, "range": "0.99 eV, 80% of their mean size (0.25 eV without RPBE)", "signs": "agree"}, "in_rev-vdW-DF2": {"copies_by_their_bonds": {"C to 1 Ir (×2)": 1}, "bonds_to_the_slab_Å": {"C–Ir": "2.15"}, "mean_bader_charge_e": -0.1, "work_function_eV": 5.33, "largest_move_of_a_slab_atom_Å": 0.11, "structure_Å": "C 3.06 1.03 2.17; C 3.82 -0.26 2.17"}}, {"copies": 2, "per_nm²": 1.9, "each_further_copy_eV": {"rev-vdW-DF2": -1.35, "r²SCAN+rVV10": -1.55, "optB88-vdW": -1.31, "RPBE": -0.52, "range": "1.03 eV, 87% of their mean size (0.24 eV without RPBE)", "signs": "agree"}, "mean_of_all_copies_eV": {"rev-vdW-DF2": -1.37, "r²SCAN+rVV10": -1.58, "optB88-vdW": -1.33, "RPBE": -0.56}, "in_rev-vdW-DF2": {"copies_by_their_bonds": {"C to 1 Ir (×2)": 2}, "bonds_to_the_slab_Å": {"C–Ir": "2.14 to 2.15"}, "to_the_nearest_other_copy_Å": "3.73", "mean_bader_charge_e": -0.13, "work_function_eV": 5.03, "largest_move_of_a_slab_atom_Å": 0.11, "structure_Å": "C 6.10 1.57 2.16; C 7.59 1.54 2.17; C 2.41 2.10 2.17; C 1.68 3.40 2.17"}}, {"copies": 3, "per_nm²": 2.9, "each_further_copy_eV": {"rev-vdW-DF2": -1.3, "r²SCAN+rVV10": -1.51, "optB88-vdW": -1.27, "RPBE": -0.46, "range": "1.05 eV, 93% of their mean size (0.24 eV without RPBE)", "signs": "agree"}, "mean_of_all_copies_eV": {"rev-vdW-DF2": -1.35, "r²SCAN+rVV10": -1.55, "optB88-vdW": -1.31, "RPBE": -0.53}, "in_rev-vdW-DF2": {"copies_by_their_bonds": {"C to 1 Ir (×2)": 3}, "bonds_to_the_slab_Å": {"C–Ir": "2.14"}, "to_the_nearest_other_copy_Å": "3.70", "mean_bader_charge_e": -0.15, "work_function_eV": 4.8, "largest_move_of_a_slab_atom_Å": 0.11, "structure_Å": "C 1.98 8.66 2.17; C 3.48 8.68 2.17; C 0.77 3.89 2.17; C -0.73 3.94 2.16; C 5.75 5.75 2.15; C 6.52 4.47 2.16"}}, {"copies": 4, "per_nm²": 3.9, "each_further_copy_eV": {"rev-vdW-DF2": -1.29, "r²SCAN+rVV10": -1.49, "optB88-vdW": -1.26, "RPBE": -0.4, "range": "1.09 eV, 98% of their mean size (0.23 eV without RPBE)", "signs": "agree"}, "mean_of_all_copies_eV": {"rev-vdW-DF2": -1.33, "r²SCAN+rVV10": -1.54, "optB88-vdW": -1.3, "RPBE": -0.5}, "in_rev-vdW-DF2": {"copies_by_their_bonds": {"C to 1 Ir (×2)": 4}, "bonds_to_the_slab_Å": {"C–Ir": "2.14"}, "to_the_nearest_other_copy_Å": "3.68", "mean_bader_charge_e": -0.17, "work_function_eV": 4.64, "largest_move_of_a_slab_atom_Å": 0.11, "structure_Å": "C 1.99 8.69 2.15; C 3.48 8.66 2.16; C 0.76 3.93 2.16; C -0.74 3.96 2.15; C 5.75 5.75 2.15; C 6.52 4.47 2.16; C 3.02 1.02 2.15; C 3.79 -0.26 2.16"}}, {"copies": 5, "per_nm²": 4.8, "each_further_copy_eV": {"rev-vdW-DF2": -0.77, "r²SCAN+rVV10": -1.05, "optB88-vdW": -0.68, "RPBE": 0.46, "range": "1.51 eV, 204% of their mean size (0.37 eV without RPBE)", "signs": "differ, but only by RPBE's"}, "mean_of_all_copies_eV": {"rev-vdW-DF2": -1.22, "r²SCAN+rVV10": -1.44, "optB88-vdW": -1.17, "RPBE": -0.31}, "in_rev-vdW-DF2": {"copies_by_their_bonds": {"C to 1 Ir (×2)": 5}, "bonds_to_the_slab_Å": {"C–Ir": "2.13 to 2.17"}, "to_the_nearest_other_copy_Å": "3.34 to 3.35", "mean_bader_charge_e": -0.17, "work_function_eV": 4.45, "largest_move_of_a_slab_atom_Å": 0.27, "structure_Å": "C 3.64 8.16 2.13; C 3.05 6.78 2.13; C 1.83 3.49 2.12; C 2.14 2.03 2.11; C 9.13 3.49 2.12; C 8.81 2.03 2.11; C 5.47 2.32 2.31; C 5.48 0.90 2.32; C -3.60 8.16 2.13; C -3.01 6.78 2.14"}}, {"copies": 6, "per_nm²": 5.8, "each_further_copy_eV": {"rev-vdW-DF2": -0.75, "r²SCAN+rVV10": -0.98, "optB88-vdW": -0.64, "RPBE": 0.6, "range": "1.58 eV, 213% of their mean size (0.34 eV without RPBE)", "signs": "differ, but only by RPBE's"}, "mean_of_all_copies_eV": {"rev-vdW-DF2": -1.14, "r²SCAN+rVV10": -1.36, "optB88-vdW": -1.08, "RPBE": -0.16}, "in_rev-vdW-DF2": {"copies_by_their_bonds": {"C to 1 Ir (×2)": 6}, "bonds_to_the_slab_Å": {"C–Ir": "2.12 to 2.16"}, "to_the_nearest_other_copy_Å": "3.12 to 3.39", "mean_bader_charge_e": -0.21, "work_function_eV": 4.48, "largest_move_of_a_slab_atom_Å": 0.12, "structure_Å": "C 4.86 6.73 2.09; C 4.73 8.22 2.09; C 4.80 1.99 2.11; C 4.26 3.39 2.12; C 0.78 3.48 2.08; C 0.62 1.99 2.08; C 8.07 2.09 2.13; C 7.54 3.49 2.12; C -2.04 8.27 2.10; C -2.58 6.87 2.12; C 0.70 6.76 2.11; C 1.24 8.16 2.12"}}, {"copies": 7, "per_nm²": 6.8, "each_further_copy_eV": {"rev-vdW-DF2": -0.36, "r²SCAN+rVV10": -0.68, "optB88-vdW": -0.22, "RPBE": 1.19, "range": "1.87 eV, 305% of their mean size (0.46 eV without RPBE)", "signs": "differ, but only by RPBE's"}, "mean_of_all_copies_eV": {"rev-vdW-DF2": -1.03, "r²SCAN+rVV10": -1.27, "optB88-vdW": -0.96, "RPBE": 0.04}, "in_rev-vdW-DF2": {"copies_by_their_bonds": {"C to 1 Ir (×2)": 7}, "bonds_to_the_slab_Å": {"C–Ir": "2.11 to 2.17"}, "to_the_nearest_other_copy_Å": "3.10 to 3.16", "mean_bader_charge_e": -0.2, "work_function_eV": 4.49, "largest_move_of_a_slab_atom_Å": 0.12, "structure_Å": "C 7.13 -0.27 2.11; C 8.04 0.91 2.10; C -1.42 8.14 2.08; C -0.56 6.93 2.10; C 1.96 1.28 2.09; C 0.52 1.66 2.10; C 1.55 4.59 2.10; C 2.46 5.77 2.11; C 4.70 8.02 2.10; C 5.56 6.81 2.07; C 5.08 2.06 2.10; C 4.50 3.43 2.10; C 9.06 3.83 2.09; C 7.62 4.21 2.09"}}, {"copies": 8, "per_nm²": 7.8, "each_further_copy_eV": {"rev-vdW-DF2": 2.07, "r²SCAN+rVV10": 1.81, "optB88-vdW": 2.29, "RPBE": 3.71, "range": "1.90 eV, 77% of their mean size (0.48 eV without RPBE)", "signs": "agree"}, "mean_of_all_copies_eV": {"rev-vdW-DF2": -0.64, "r²SCAN+rVV10": -0.88, "optB88-vdW": -0.55, "RPBE": 0.5}, "in_rev-vdW-DF2": {"copies_by_their_bonds": {"C to 1 Ir (×2)": 8}, "bonds_to_the_slab_Å": {"C–Ir": "2.12"}, "to_the_nearest_other_copy_Å": "2.97 to 2.98", "mean_bader_charge_e": -0.2, "work_function_eV": 4.45, "largest_move_of_a_slab_atom_Å": 0.05, "structure_Å": "C 3.38 1.45 2.06; C 4.84 1.68 2.07; C -0.93 8.16 2.06; C -0.40 6.79 2.07; C 7.25 3.43 2.06; C 7.79 2.06 2.07; C 3.16 5.80 2.06; C 3.69 4.43 2.07; C 0.43 1.07 2.06; C 0.97 -0.30 2.07; C 6.11 6.18 2.06; C 7.56 6.40 2.07; C -0.71 3.82 2.06; C 0.74 4.04 2.07; C 2.02 8.54 2.06; C 3.47 8.77 2.07"}}, {"copies": 9, "per_nm²": 8.7, "each_further_copy_eV": {"rev-vdW-DF2": 9.68, "r²SCAN+rVV10": 9.65, "optB88-vdW": 9.85, "RPBE": 10.86, "range": "1.21 eV, 12% of their mean size (0.20 eV without RPBE)", "signs": "agree"}, "mean_of_all_copies_eV": {"rev-vdW-DF2": 0.5, "r²SCAN+rVV10": 0.29, "optB88-vdW": 0.6, "RPBE": 1.65}, "in_rev-vdW-DF2": {"copies_by_their_bonds": {"C to 1 Ir (×2)": 8, "C to 1 Ir; C to 2 Ir; H to 1 Ir": 1}, "bonds_to_the_slab_Å": {"C–Ir": "2.06 to 2.25", "H–Ir": "1.79"}, "to_the_nearest_other_copy_Å": "2.27 to 2.84", "mean_bader_charge_e": -0.19, "work_function_eV": 3.9, "largest_move_of_a_slab_atom_Å": 0.69, "structure_Å": "C 1.93 1.41 2.10; C 1.67 2.80 2.43; C -1.48 8.20 2.06; C -2.13 6.89 2.11; C 4.26 4.43 2.07; C 5.59 4.13 2.52; C 5.96 1.26 2.35; C 4.62 1.54 2.24; C 6.36 8.18 2.02; C 5.92 6.79 2.01; C 1.91 8.18 1.99; C 3.21 7.63 1.66; C 10.10 1.34 1.98; C 8.66 1.40 1.99; C 1.67 5.22 2.32; C 0.37 5.81 2.17; C -1.72 3.99 2.01; C -3.05 4.13 2.52"}}], "denser_layers": "The search stopped once further copies bound over 3.5 eV more weakly than a lone one on PET-MAD. Beyond 7 in the cell further copies are unbound against C2H4(g) in every method, so those rows are forced packings. A real layer may saturate well before that.", "lower_structures": ["In rev-vdW-DF2, with 9 in the cell, a start in which a copy rose out of contact with the slab ended 7.62 eV a cell lower, so that layer is at best metastable."], "whether_the_methods_agree_on_further_copies": {"margin_eV": 0.05, "on_each_member's_sign": {"agree": 6, "disagree": 3}, "on_each_pair's_order": {"agree": 31, "disagree": 0, "too_close_to_tell": 5}}, "run_times": ["a search for a fragment's layers with the learned potential PET-MAD (150 atoms): 2,227 s on 16 vCPUs (AMD EPYC).", "anneals by molecular dynamics, and relaxations with a learned potential, and not DFT, 9 runs (102 to 150 atoms): 50 to 132 s each on one shared H100.", "relaxations with a learned potential, and not DFT, 9 runs (102 to 150 atoms): 1 s each on one shared H100.", "rev-vdW-DF2 relaxation of a slab in our DFT code, 34 runs (96 to 150 atoms): 49 to 754 s each on 16 vCPUs (AMD EPYC).", "rev-vdW-DF2 single point on a slab in our DFT code, with a search for lower electronic states, 11 runs (96 to 150 atoms): 30 to 680 s each on 16 vCPUs (AMD EPYC).", "r²SCAN+rVV10 single point on a slab in our DFT code, with a search for lower electronic states, 10 runs (96 to 150 atoms): 184 to 360 s each on 16 vCPUs (AMD EPYC).", "optB88-vdW single point on a slab in our DFT code, with a search for lower electronic states, 10 runs (96 to 150 atoms): 52 to 116 s each on 16 vCPUs (AMD EPYC).", "RPBE single point on a slab in our DFT code, with a search for lower electronic states, 10 runs (96 to 150 atoms): 39 to 79 s each on 16 vCPUs (AMD EPYC)."]}